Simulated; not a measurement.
{"material": "amorphous Ti₀.₇Al₀.₃O₁.₈₅ on GaN", "family": "amorphous insulators on GaN and silicon carbide", "design": {"channel": "GaN", "host": "Ti", "guest": "Al", "share": 0.3, "nitrogen": 0}, "what": "one periodic stack of amorphous Ti₀.₇Al₀.₃O₁.₈₅ and GaN(0001), with two interfaces", "formula": "Al12Ga120Ti28H18N120O83", "method": "Quenched from the melt with the learned potential PET-MAD, and partly relaxed in r²SCAN with the channel's inner planes held. The barriers use this stack's line-up, HSE06 edges for the channel, and dielectric-dependent PBE0 edges for the vibrating glass. The channel is two mirrored halves, whose backs are capped with hydrogen and face each other across a gap.", "check_against_measurements": {"summary": "Barriers for holes were compared with 18 photoemission values from three groups, mostly of simple oxides on GaN. A change of insulator within one group's values was 0.63 eV off, against 1.03 eV for predicting no change, but among the metal oxides alone it was hardly better than predicting no change. Barriers for electrons failed the same check (1.6 eV off, no better than no change), and oxynitrides, the interface's own dipole and the other properties are unchecked.", "properties": {"barrier for holes": {"bar": "missed, with an error in a change of 0.63 eV, where 0.5 was allowed and predicting no change gives 1.03", "least_change_taken_as_resolved": "0.65 eV"}}, "failed": {"barrier for electrons": "an error in a change of 1.63 eV, against a bar of 0.50 and 1.60 for predicting no change"}}, "known_limit": "Against 12 measured cases on GaN and SiC, ten of this method's conduction edges were within about 0.8 eV, as often high as low. MgO's was about 3 eV too low, and that of an oxide of Al and Ti 1.5 eV too high. So a change in the barrier for electrons between insulators was no better than predicting none.", "caveats": ["By our own rule, a cell is partly crystallised if its cations' strongest Bragg peak is over half a perfect crystal's. Glassy ones have 0.15 to 0.4 of it, and some lie between.", "The hybrid's gaps of these glasses can miss those of real films by about 2 eV either way. Silica's is 9.9 eV against a measured 8.9 (Afanas'ev and Stesmans, 2000), and MgO's barriers on GaN are 2.3 eV for holes and 0.1 for electrons, against a measured 1.2 and 2.8 (Supardan and colleagues, 2019)."], "why_null": "On GaN, this method put the conduction edge about 3 eV too low for MgO, and 1.5 eV too high for an oxide of Al and Ti, so it gives no barrier for electrons for insulators like those.", "against_photoemission": "This very pair wasn't compared. In the check's TiO₂ on GaN, the insulator's conduction edge over the channel's valence edge is 0.53 eV above one group's measured value, and the barrier for holes is 0.34 eV above one group's measured value. This design may miss by another amount.", "quench_ps": 13.8, "partly_crystallised": false, "strongest_bragg_peak_of_the_cations": 0.313, "barriers_ev": {"electrons": null, "holes": 1.229}, "r2scan_gap_at_one_k_point_ev": 1.991, "largest_force_left_ev_angstrom": 0.087, "structure_from_learned_potential": {"lattice_angstrom": [[9.567, 5.524, 0.0], [-9.567, 5.524, 0.0], [0.0, 0.0, 46.314]], "sites_fractional": [["Ga", 0.0001, 0.5051, 0.6057], ["Ga", 0.1678, 0.8416, 0.6071], ["Ga", 0.0001, 0.0049, 0.6073], ["Ga", 0.1719, 0.3426, 0.6062], ["Ga", 0.338, 0.6722, 0.606], ["Ga", 0.338, 0.1721, 0.6063], ["Ga", 0.5021, 0.5033, 0.605], ["Ga", 0.6685, 0.8424, 0.6051], ["Ga", 0.4976, 0.0025, 0.6062], ["Ga", 0.6711, 0.3421, 0.6055], ["Ga", 0.8386, 0.6752, 0.6063], ["Ga", 0.8359, 0.1715, 0.6047], ["N", 0.17, 0.6735, 0.5937], ["N", 0.3338, 0.0046, 0.5916], ["N", 0.1691, 0.1722, 0.5938], ["N", 0.3376, 0.5068, 0.5911], ["N", 0.5003, 0.8385, 0.5912], ["N", 0.5027, 0.3376, 0.5913], ["N", 0.6694, 0.6732, 0.5932], ["N", 0.8367, 0.0051, 0.591], ["N", 0.6663, 0.171, 0.5931], ["N", 0.8353, 0.5074, 0.5911], ["N", 0.0027, 0.8407, 0.5919], ["N", 0.004, 0.3401, 0.5921], ["Ga", 0.1674, 0.668, 0.5506], ["Ga", 0.3332, 0.0003, 0.5499], ["Ga", 0.1668, 0.167, 0.5507], ["Ga", 0.3339, 0.501, 0.5496], ["Ga", 0.4998, 0.8338, 0.5496], ["Ga", 0.5002, 0.3335, 0.5496], ["Ga", 0.6674, 0.6676, 0.5503], ["Ga", 0.8342, 0.0004, 0.5496], ["Ga", 0.6661, 0.1669, 0.5502], ["Ga", 0.8335, 0.5011, 0.5496], ["Ga", 0.0005, 0.8345, 0.5501], ["Ga", 0.001, 0.3345, 0.5499], ["N", 0.0, 0.5, 0.5359], ["N", 0.1667, 0.8333, 0.5359], ["N", 0.0, 0.0, 0.5359], ["N", 0.1667, 0.3333, 0.5359], ["N", 0.3333, 0.6667, 0.5359], ["N", 0.3333, 0.1667, 0.5359], ["N", 0.5, 0.5, 0.5359], ["N", 0.6667, 0.8333, 0.5359], ["N", 0.5, 0.0, 0.5359], ["N", 0.6667, 0.3333, 0.5359], ["N", 0.8333, 0.6667, 0.5359], ["N", 0.8333, 0.1667, 0.5359], ["Ga", 0.0, 0.5, 0.4937], ["Ga", 0.1667, 0.8333, 0.4937], ["Ga", 0.0, 0.0, 0.4937], ["Ga", 0.1667, 0.3333, 0.4937], ["Ga", 0.3333, 0.6667, 0.4937], ["Ga", 0.3333, 0.1667, 0.4937], ["Ga", 0.5, 0.5, 0.4937], ["Ga", 0.6667, 0.8333, 0.4937], ["Ga", 0.5, 0.0, 0.4937], ["Ga", 0.6667, 0.3333, 0.4937], ["Ga", 0.8333, 0.6667, 0.4937], ["Ga", 0.8333, 0.1667, 0.4937], ["N", 0.1667, 0.6667, 0.4798], ["N", 0.3333, 1.0, 0.4798], ["N", 0.1667, 0.1667, 0.4798], ["N", 0.3333, 0.5, 0.4798], ["N", 0.5, 0.8333, 0.4798], ["N", 0.5, 0.3333, 0.4798], ["N", 0.6667, 0.6667, 0.4798], ["N", 0.8333, 1.0, 0.4798], ["N", 0.6667, 0.1667, 0.4798], ["N", 0.8333, 0.5, 0.4798], ["N", 0.0, 0.8333, 0.4798], ["N", 1.0, 0.3333, 0.4798], ["Ga", 0.1667, 0.6667, 0.4376], ["Ga", 0.3333, 1.0, 0.4376], ["Ga", 0.1667, 0.1667, 0.4376], ["Ga", 0.3333, 0.5, 0.4376], ["Ga", 0.5, 0.8333, 0.4376], ["Ga", 0.5, 0.3333, 0.4376], ["Ga", 0.6667, 0.6667, 0.4376], ["Ga", 0.8333, 1.0, 0.4376], ["Ga", 0.6667, 0.1667, 0.4376], ["Ga", 0.8333, 0.5, 0.4376], ["Ga", 0.0, 0.8333, 0.4376], ["Ga", 1.0, 0.3333, 0.4376], ["N", 0.0, 0.5, 0.4238], ["N", 0.1667, 0.8333, 0.4238], ["N", 0.0, 0.0, 0.4238], ["N", 0.1667, 0.3333, 0.4238], ["N", 0.3333, 0.6667, 0.4238], ["N", 0.3333, 0.1667, 0.4238], ["N", 0.5, 0.5, 0.4238], ["N", 0.6667, 0.8333, 0.4238], ["N", 0.5, 0.0, 0.4238], ["N", 0.6667, 0.3333, 0.4238], ["N", 0.8333, 0.6667, 0.4238], ["N", 0.8333, 0.1667, 0.4238], ["Ga", 0.0, 0.5, 0.3815], ["Ga", 0.1667, 0.8333, 0.3815], ["Ga", 0.0, 0.0, 0.3815], ["Ga", 0.1667, 0.3333, 0.3815], ["Ga", 0.3333, 0.6667, 0.3815], ["Ga", 0.3333, 0.1667, 0.3815], ["Ga", 0.5, 0.5, 0.3815], ["Ga", 0.6667, 0.8333, 0.3815], ["Ga", 0.5, 0.0, 0.3815], ["Ga", 0.6667, 0.3333, 0.3815], ["Ga", 0.8333, 0.6667, 0.3815], ["Ga", 0.8333, 0.1667, 0.3815], ["N", 0.1667, 0.6667, 0.3677], ["N", 0.3333, 1.0, 0.3677], ["N", 0.1667, 0.1667, 0.3677], ["N", 0.3333, 0.5, 0.3677], ["N", 0.5, 0.8333, 0.3677], ["N", 0.5, 0.3333, 0.3677], ["N", 0.6667, 0.6667, 0.3677], ["N", 0.8333, 1.0, 0.3677], ["N", 0.6667, 0.1667, 0.3677], ["N", 0.8333, 0.5, 0.3677], ["N", 0.0, 0.8333, 0.3677], ["N", 1.0, 0.3333, 0.3677], ["H", 0.3333, 1.0, 0.3457], ["H", 0.1667, 0.1667, 0.3457], ["H", 0.3333, 0.5, 0.3457], ["H", 0.5, 0.8333, 0.3457], ["H", 0.6667, 0.6667, 0.3457], ["H", 0.6667, 0.1667, 0.3457], ["H", 0.8333, 0.5, 0.3457], ["H", 0.0, 0.8333, 0.3457], ["H", 1.0, 0.3333, 0.3457], ["Ga", 0.9985, 0.4973, 0.0007], ["Ga", 0.1645, 0.8296, 0.003], ["Ga", 0.9964, 0.9932, 0.0005], ["Ga", 0.164, 0.3265, 0.9973], ["Ga", 0.3317, 0.6658, 0.9996], ["Ga", 0.3315, 0.165, 0.0022], ["Ga", 0.5006, 0.4998, 0.0001], ["Ga", 0.663, 0.8342, 0.9988], ["Ga", 0.5004, 0.9977, 0.0023], ["Ga", 0.6597, 0.3288, 0.0007], ["Ga", 0.8305, 0.6634, 0.9994], ["Ga", 0.8283, 0.1675, 0.9983], ["N", 0.1656, 0.663, 0.0146], ["N", 0.3329, 0.9982, 0.015], ["N", 0.1627, 0.1631, 0.0141], ["N", 0.3298, 0.4958, 0.0119], ["N", 0.4972, 0.8305, 0.0149], ["N", 0.4959, 0.3324, 0.0149], ["N", 0.6672, 0.6695, 0.0133], ["N", 0.8314, 0.0011, 0.0123], ["N", 0.6641, 0.1657, 0.0147], ["N", 0.8293, 0.4963, 0.0135], ["N", 0.9953, 0.8267, 0.0147], ["N", 0.9996, 0.329, 0.0126], ["Ga", 0.167, 0.6659, 0.0564], ["Ga", 0.3337, 0.0001, 0.0568], ["Ga", 0.1659, 0.1667, 0.0559], ["Ga", 0.3325, 0.499, 0.0551], ["Ga", 0.4998, 0.8326, 0.0563], ["Ga", 0.4998, 0.3335, 0.0565], ["Ga", 0.6672, 0.6677, 0.0556], ["Ga", 0.8328, 0.0004, 0.0552], ["Ga", 0.6669, 0.1669, 0.0564], ["Ga", 0.833, 0.4999, 0.0558], ["Ga", 0.9989, 0.8323, 0.0565], ["Ga", 0.0003, 0.3321, 0.0552], ["N", 0.0, 0.5, 0.0699], ["N", 0.1667, 0.8333, 0.0699], ["N", 0.0, 0.0, 0.0699], ["N", 0.1667, 0.3333, 0.0699], ["N", 0.3333, 0.6667, 0.0699], ["N", 0.3333, 0.1667, 0.0699], ["N", 0.5, 0.5, 0.0699], ["N", 0.6667, 0.8333, 0.0699], ["N", 0.5, 0.0, 0.0699], ["N", 0.6667, 0.3333, 0.0699], ["N", 0.8333, 0.6667, 0.0699], ["N", 0.8333, 0.1667, 0.0699], ["Ga", 0.0, 0.5, 0.1122], ["Ga", 0.1667, 0.8333, 0.1122], ["Ga", 0.0, 0.0, 0.1122], ["Ga", 0.1667, 0.3333, 0.1122], ["Ga", 0.3333, 0.6667, 0.1122], ["Ga", 0.3333, 0.1667, 0.1122], ["Ga", 0.5, 0.5, 0.1122], ["Ga", 0.6667, 0.8333, 0.1122], ["Ga", 0.5, 0.0, 0.1122], ["Ga", 0.6667, 0.3333, 0.1122], ["Ga", 0.8333, 0.6667, 0.1122], ["Ga", 0.8333, 0.1667, 0.1122], ["N", 0.1667, 0.6667, 0.126], ["N", 0.3333, 1.0, 0.126], ["N", 0.1667, 0.1667, 0.126], ["N", 0.3333, 0.5, 0.126], ["N", 0.5, 0.8333, 0.126], ["N", 0.5, 0.3333, 0.126], ["N", 0.6667, 0.6667, 0.126], ["N", 0.8333, 1.0, 0.126], ["N", 0.6667, 0.1667, 0.126], ["N", 0.8333, 0.5, 0.126], ["N", 0.0, 0.8333, 0.126], ["N", 1.0, 0.3333, 0.126], ["Ga", 0.1667, 0.6667, 0.1682], ["Ga", 0.3333, 1.0, 0.1682], ["Ga", 0.1667, 0.1667, 0.1682], ["Ga", 0.3333, 0.5, 0.1682], ["Ga", 0.5, 0.8333, 0.1682], ["Ga", 0.5, 0.3333, 0.1682], ["Ga", 0.6667, 0.6667, 0.1682], ["Ga", 0.8333, 1.0, 0.1682], ["Ga", 0.6667, 0.1667, 0.1682], ["Ga", 0.8333, 0.5, 0.1682], ["Ga", 0.0, 0.8333, 0.1682], ["Ga", 1.0, 0.3333, 0.1682], ["N", 0.0, 0.5, 0.1821], ["N", 0.1667, 0.8333, 0.1821], ["N", 0.0, 0.0, 0.1821], ["N", 0.1667, 0.3333, 0.1821], ["N", 0.3333, 0.6667, 0.1821], ["N", 0.3333, 0.1667, 0.1821], ["N", 0.5, 0.5, 0.1821], ["N", 0.6667, 0.8333, 0.1821], ["N", 0.5, 0.0, 0.1821], ["N", 0.6667, 0.3333, 0.1821], ["N", 0.8333, 0.6667, 0.1821], ["N", 0.8333, 0.1667, 0.1821], ["Ga", 0.0, 0.5, 0.2243], ["Ga", 0.1667, 0.8333, 0.2243], ["Ga", 0.0, 0.0, 0.2243], ["Ga", 0.1667, 0.3333, 0.2243], ["Ga", 0.3333, 0.6667, 0.2243], ["Ga", 0.3333, 0.1667, 0.2243], ["Ga", 0.5, 0.5, 0.2243], ["Ga", 0.6667, 0.8333, 0.2243], ["Ga", 0.5, 0.0, 0.2243], ["Ga", 0.6667, 0.3333, 0.2243], ["Ga", 0.8333, 0.6667, 0.2243], ["Ga", 0.8333, 0.1667, 0.2243], ["N", 0.1667, 0.6667, 0.2381], ["N", 0.3333, 1.0, 0.2381], ["N", 0.1667, 0.1667, 0.2381], ["N", 0.3333, 0.5, 0.2381], ["N", 0.5, 0.8333, 0.2381], ["N", 0.5, 0.3333, 0.2381], ["N", 0.6667, 0.6667, 0.2381], ["N", 0.8333, 1.0, 0.2381], ["N", 0.6667, 0.1667, 0.2381], ["N", 0.8333, 0.5, 0.2381], ["N", 0.0, 0.8333, 0.2381], ["N", 1.0, 0.3333, 0.2381], ["H", 0.3333, 1.0, 0.2602], ["H", 0.1667, 0.1667, 0.2602], ["H", 0.3333, 0.5, 0.2602], ["H", 0.5, 0.8333, 0.2602], ["H", 0.6667, 0.6667, 0.2602], ["H", 0.6667, 0.1667, 0.2602], ["H", 0.8333, 0.5, 0.2602], ["H", 0.0, 0.8333, 0.2602], ["H", 1.0, 0.3333, 0.2602], ["O", 0.2679, 0.5531, 0.7869], ["Ti", 0.9787, 0.4955, 0.9249], ["O", 0.9278, 0.8548, 0.9069], ["Ti", 0.3851, 0.0173, 0.8877], ["O", 0.234, 0.0221, 0.8661], ["O", 0.1608, 0.9832, 0.6915], ["O", 0.7311, 0.6405, 0.786], ["O", 0.4874, 0.4785, 0.645], ["O", 0.3105, 0.1371, 0.9624], ["O", 0.4026, 0.5854, 0.8521], ["Ti", 0.3156, 0.8395, 0.7378], ["O", 0.4712, 0.1435, 0.9154], ["O", 0.8359, 0.6553, 0.9579], ["O", 0.4806, 0.1813, 0.6915], ["O", 0.1501, 0.0732, 0.8042], ["O", 0.4566, 0.9672, 0.6457], ["Ti", 0.6934, 0.0825, 0.8659], ["O", 0.9388, 0.4649, 0.7003], ["O", 0.2118, 0.3896, 0.6448], ["O", 0.5488, 0.3423, 0.7436], ["O", 0.5151, 0.732, 0.9066], ["Ti", 0.6908, 0.828, 0.7106], ["Ti", 0.521, 0.7544, 0.8308], ["O", 0.0257, 0.6774, 0.9155], ["Ti", 0.483, 0.5714, 0.8911], ["O", 0.6814, 0.9181, 0.8476], ["Ti", 0.6677, 0.4945, 0.9401], ["Al", 0.7192, 0.7833, 0.7719], ["Ti", 0.2993, 0.437, 0.8255], ["Al", 0.8085, 0.8668, 0.8369], ["O", 0.3781, 0.1784, 0.6455], ["O", 0.516, 0.0499, 0.8605], ["Ti", 0.4261, 0.9642, 0.8079], ["O", 0.0115, 0.9732, 0.9615], ["Al", 0.5072, 0.1774, 0.7295], ["O", 0.6809, 0.69, 0.7369], ["Al", 0.2974, 0.3743, 0.7225], ["O", 0.2052, 0.2061, 0.7323], ["O", 0.9757, 0.9916, 0.6473], ["O", 0.7844, 0.39, 0.9194], ["O", 0.6158, 0.5286, 0.9052], ["O", 0.4536, 0.4604, 0.8075], ["Ti", 0.5894, 0.496, 0.7251], ["Ti", 0.2753, 0.136, 0.8324], ["O", 0.3585, 0.8806, 0.9136], ["O", 0.7344, 0.9281, 0.7496], ["O", 0.2923, 0.2955, 0.8473], ["O", 0.6354, 0.8505, 0.9603], ["Al", 0.1172, 0.5296, 0.7687], ["O", 0.6711, 0.9739, 0.6924], ["O", 0.5547, 0.7366, 0.7912], ["O", 0.8512, 0.1677, 0.6436], ["O", 0.8478, 0.8755, 0.6913], ["O", 0.4135, 0.1228, 0.8166], ["Ti", 0.003, 0.8023, 0.9357], ["Al", 0.1632, 0.3408, 0.9203], ["O", 0.4305, 0.4083, 0.6958], ["Ti", 0.3553, 0.5127, 0.6655], ["O", 0.6343, 0.1379, 0.7413], ["O", 0.1395, 0.6684, 0.7423], ["O", 0.1654, 0.88, 0.6462], ["Al", 0.418, 0.6341, 0.7655], ["Ti", 0.5215, 0.3383, 0.6678], ["O", 0.6633, 0.8854, 0.6434], ["O", 0.5251, 0.708, 0.6901], ["O", 0.1802, 0.9824, 0.9202], ["Ti", 0.8595, 0.5399, 0.667], ["O", 0.5447, 0.5081, 0.9617], ["Ti", 0.0648, 0.0022, 0.8875], ["O", 0.9467, 0.1819, 0.6966], ["Al", 0.1545, 0.1178, 0.9449], ["Al", 0.1828, 0.0439, 0.7277], ["O", 0.8514, 0.8982, 0.7991], ["Ti", 0.9348, 0.3194, 0.8154], ["Ti", 0.8649, 0.5757, 0.7899], ["O", 0.427, 0.7706, 0.7435], ["O", 0.1625, 0.2836, 0.9575], ["Ti", 0.8514, 0.0475, 0.6685], ["O", 0.4915, 0.9972, 0.9612], ["O", 0.0041, 0.7532, 0.8023], ["O", 0.1743, 0.8396, 0.963], ["O", 0.3504, 0.6863, 0.96], ["O", 0.315, 0.877, 0.779], ["O", 0.0122, 0.502, 0.9619], ["O", 0.8675, 0.6939, 0.6461], ["Ti", 0.3211, 0.9975, 0.6708], ["O", 0.682, 0.3829, 0.6451], ["O", 0.2248, 0.453, 0.6993], ["Ti", 0.6808, 0.2098, 0.9348], ["O", 0.6833, 0.4794, 0.6931], ["O", 0.7903, 0.1929, 0.9603], ["O", 0.6985, 0.1001, 0.9045], ["O", 0.0463, 0.9164, 0.7497], ["O", 0.8671, 0.1993, 0.786], ["O", 0.1083, 0.1628, 0.9095], ["Ti", 0.329, 0.9863, 0.9452], ["Ti", 0.4873, 0.8154, 0.939], ["O", 0.9871, 0.4897, 0.7956], ["O", 0.1015, 0.348, 0.8244], ["O", 0.961, 0.9745, 0.8559], ["O", 0.4226, 0.5049, 0.7448], ["O", 0.0622, 0.4096, 0.9093], ["O", 0.3331, 0.4436, 0.9078], ["O", 0.3588, 0.879, 0.6957], ["O", 0.8211, 0.235, 0.8476], ["O", 0.0555, 0.3881, 0.7445], ["O", 0.3374, 0.0338, 0.7373], ["Al", 0.6333, 0.5443, 0.8159], ["O", 0.6721, 0.6876, 0.8407], ["Ti", 0.5165, 0.8541, 0.668], ["Ti", 0.0293, 0.3643, 0.7068], ["Ti", 0.7151, 0.0751, 0.7649], ["O", 0.6288, 0.3212, 0.9612], ["O", 0.7381, 0.4659, 0.8176], ["O", 0.3747, 0.675, 0.6462], ["Ti", 0.0245, 0.9119, 0.7874], ["Al", 0.9761, 0.6125, 0.7229], ["O", 0.9692, 0.7052, 0.6931], ["Al", 0.995, 0.8567, 0.6702], ["O", 0.5982, 0.0148, 0.7958], ["O", 0.9714, 0.5105, 0.6444], ["O", 0.3993, 0.8123, 0.8316], ["O", 0.857, 0.5544, 0.7509]]}, "structure_after_r2scan": {"lattice_angstrom": [[9.567, 5.524, 0.0], [-9.567, 5.524, 0.0], [0.0, 0.0, 46.314]], "sites_fractional": [["Ga", 0.9997, 0.5023, 0.6056], ["Ga", 0.1678, 0.8387, 0.6069], ["Ga", 0.9997, 0.0014, 0.6073], ["Ga", 0.1711, 0.3393, 0.6058], ["Ga", 0.3379, 0.6688, 0.606], ["Ga", 0.3377, 0.1688, 0.6062], ["Ga", 0.5014, 0.4999, 0.605], ["Ga", 0.6682, 0.8399, 0.605], ["Ga", 0.497, 0.9989, 0.6061], ["Ga", 0.6708, 0.3392, 0.6053], ["Ga", 0.8385, 0.6719, 0.6063], ["Ga", 0.8362, 0.1686, 0.6047], ["N", 0.17, 0.6708, 0.5937], ["N", 0.3338, 0.002, 0.5916], ["N", 0.1688, 0.1692, 0.5937], ["N", 0.3376, 0.5041, 0.5911], ["N", 0.5001, 0.8356, 0.5913], ["N", 0.5024, 0.3347, 0.5913], ["N", 0.6691, 0.6704, 0.5934], ["N", 0.8367, 0.0023, 0.591], ["N", 0.6663, 0.1681, 0.5932], ["N", 0.8351, 0.5049, 0.5911], ["N", 0.0025, 0.8378, 0.5919], ["N", 0.0036, 0.3376, 0.592], ["Ga", 0.1675, 0.6677, 0.5506], ["Ga", 0.3332, 0.0001, 0.5499], ["Ga", 0.1667, 0.1666, 0.5507], ["Ga", 0.334, 0.5008, 0.5495], ["Ga", 0.4998, 0.8336, 0.5496], ["Ga", 0.5001, 0.3332, 0.5496], ["Ga", 0.6673, 0.6672, 0.5504], ["Ga", 0.8343, 0.0001, 0.5496], ["Ga", 0.6661, 0.1665, 0.5503], ["Ga", 0.8335, 0.5009, 0.5496], ["Ga", 0.0004, 0.8342, 0.5501], ["Ga", 0.0008, 0.3342, 0.5499], ["N", 0.0, 0.5, 0.5359], ["N", 0.1667, 0.8333, 0.5359], ["N", 0.0, 0.0, 0.5359], ["N", 0.1667, 0.3333, 0.5359], ["N", 0.3333, 0.6667, 0.5359], ["N", 0.3333, 0.1667, 0.5359], ["N", 0.5, 0.5, 0.5359], ["N", 0.6667, 0.8333, 0.5359], ["N", 0.5, 0.0, 0.5359], ["N", 0.6667, 0.3333, 0.5359], ["N", 0.8333, 0.6667, 0.5359], ["N", 0.8333, 0.1667, 0.5359], ["Ga", 0.0, 0.5, 0.4937], ["Ga", 0.1667, 0.8333, 0.4937], ["Ga", 0.0, 0.0, 0.4937], ["Ga", 0.1667, 0.3333, 0.4937], ["Ga", 0.3333, 0.6667, 0.4937], ["Ga", 0.3333, 0.1667, 0.4937], ["Ga", 0.5, 0.5, 0.4937], ["Ga", 0.6667, 0.8333, 0.4937], ["Ga", 0.5, 0.0, 0.4937], ["Ga", 0.6667, 0.3333, 0.4937], ["Ga", 0.8333, 0.6667, 0.4937], ["Ga", 0.8333, 0.1667, 0.4937], ["N", 0.1667, 0.6667, 0.4798], ["N", 0.3333, 1.0, 0.4798], ["N", 0.1667, 0.1667, 0.4798], ["N", 0.3333, 0.5, 0.4798], ["N", 0.5, 0.8333, 0.4798], ["N", 0.5, 0.3333, 0.4798], ["N", 0.6667, 0.6667, 0.4798], ["N", 0.8333, 1.0, 0.4798], ["N", 0.6667, 0.1667, 0.4798], ["N", 0.8333, 0.5, 0.4798], ["N", 0.0, 0.8333, 0.4798], ["N", 1.0, 0.3333, 0.4798], ["Ga", 0.1667, 0.6667, 0.4376], ["Ga", 0.3333, 1.0, 0.4376], ["Ga", 0.1667, 0.1667, 0.4376], ["Ga", 0.3333, 0.5, 0.4376], ["Ga", 0.5, 0.8333, 0.4376], ["Ga", 0.5, 0.3333, 0.4376], ["Ga", 0.6667, 0.6667, 0.4376], ["Ga", 0.8333, 1.0, 0.4376], ["Ga", 0.6667, 0.1667, 0.4376], ["Ga", 0.8333, 0.5, 0.4376], ["Ga", 0.0, 0.8333, 0.4376], ["Ga", 1.0, 0.3333, 0.4376], ["N", 0.0, 0.5, 0.4238], ["N", 0.1667, 0.8333, 0.4238], ["N", 0.0, 0.0, 0.4238], ["N", 0.1667, 0.3333, 0.4238], ["N", 0.3333, 0.6667, 0.4238], ["N", 0.3333, 0.1667, 0.4238], ["N", 0.5, 0.5, 0.4238], ["N", 0.6667, 0.8333, 0.4238], ["N", 0.5, 0.0, 0.4238], ["N", 0.6667, 0.3333, 0.4238], ["N", 0.8333, 0.6667, 0.4238], ["N", 0.8333, 0.1667, 0.4238], ["Ga", 0.0, 0.5, 0.3815], ["Ga", 0.1667, 0.8333, 0.3815], ["Ga", 0.0, 0.0, 0.3815], ["Ga", 0.1667, 0.3333, 0.3815], ["Ga", 0.3333, 0.6667, 0.3815], ["Ga", 0.3333, 0.1667, 0.3815], ["Ga", 0.5, 0.5, 0.3815], ["Ga", 0.6667, 0.8333, 0.3815], ["Ga", 0.5, 0.0, 0.3815], ["Ga", 0.6667, 0.3333, 0.3815], ["Ga", 0.8333, 0.6667, 0.3815], ["Ga", 0.8333, 0.1667, 0.3815], ["N", 0.1667, 0.6667, 0.3677], ["N", 0.3333, 1.0, 0.3677], ["N", 0.1667, 0.1667, 0.3677], ["N", 0.3333, 0.5, 0.3677], ["N", 0.5, 0.8333, 0.3677], ["N", 0.5, 0.3333, 0.3677], ["N", 0.6667, 0.6667, 0.3677], ["N", 0.8333, 1.0, 0.3677], ["N", 0.6667, 0.1667, 0.3677], ["N", 0.8333, 0.5, 0.3677], ["N", 0.0, 0.8333, 0.3677], ["N", 1.0, 0.3333, 0.3677], ["H", 0.3333, 1.0, 0.3457], ["H", 0.1667, 0.1667, 0.3457], ["H", 0.3333, 0.5, 0.3457], ["H", 0.5, 0.8333, 0.3457], ["H", 0.6667, 0.6667, 0.3457], ["H", 0.6667, 0.1667, 0.3457], ["H", 0.8333, 0.5, 0.3457], ["H", 0.0, 0.8333, 0.3457], ["H", 1.0, 0.3333, 0.3457], ["Ga", 0.9989, 0.4969, 0.0007], ["Ga", 0.1649, 0.8289, 0.0028], ["Ga", 0.9966, 0.9925, 0.0001], ["Ga", 0.164, 0.3254, 0.9974], ["Ga", 0.3323, 0.6652, 0.9994], ["Ga", 0.3318, 0.1644, 0.002], ["Ga", 0.5014, 0.4993, 0.9999], ["Ga", 0.6636, 0.8336, 0.9988], ["Ga", 0.501, 0.9973, 0.0019], ["Ga", 0.6601, 0.3284, 0.0005], ["Ga", 0.8311, 0.6629, 0.9992], ["Ga", 0.829, 0.1674, 0.9982], ["N", 0.1664, 0.6627, 0.0144], ["N", 0.3335, 0.9976, 0.0148], ["N", 0.163, 0.1621, 0.014], ["N", 0.3305, 0.4953, 0.0117], ["N", 0.4978, 0.8302, 0.0147], ["N", 0.4964, 0.3317, 0.0147], ["N", 0.6679, 0.669, 0.0132], ["N", 0.8321, 0.0008, 0.0122], ["N", 0.6646, 0.1654, 0.0145], ["N", 0.8297, 0.496, 0.0133], ["N", 0.9959, 0.8263, 0.0144], ["N", 0.0, 0.3288, 0.0126], ["Ga", 0.1671, 0.6659, 0.0563], ["Ga", 0.3339, 0.0, 0.0567], ["Ga", 0.1659, 0.1665, 0.0559], ["Ga", 0.3325, 0.4989, 0.055], ["Ga", 0.4998, 0.8327, 0.0563], ["Ga", 0.4998, 0.3334, 0.0564], ["Ga", 0.6673, 0.6676, 0.0556], ["Ga", 0.8329, 0.0004, 0.0551], ["Ga", 0.6669, 0.1668, 0.0563], ["Ga", 0.8329, 0.4999, 0.0557], ["Ga", 0.9988, 0.8322, 0.0563], ["Ga", 0.0002, 0.3321, 0.0553], ["N", 0.0, 0.5, 0.0699], ["N", 0.1667, 0.8333, 0.0699], ["N", 0.0, 0.0, 0.0699], ["N", 0.1667, 0.3333, 0.0699], ["N", 0.3333, 0.6667, 0.0699], ["N", 0.3333, 0.1667, 0.0699], ["N", 0.5, 0.5, 0.0699], ["N", 0.6667, 0.8333, 0.0699], ["N", 0.5, 0.0, 0.0699], ["N", 0.6667, 0.3333, 0.0699], ["N", 0.8333, 0.6667, 0.0699], ["N", 0.8333, 0.1667, 0.0699], ["Ga", 0.0, 0.5, 0.1122], ["Ga", 0.1667, 0.8333, 0.1122], ["Ga", 0.0, 0.0, 0.1122], ["Ga", 0.1667, 0.3333, 0.1122], ["Ga", 0.3333, 0.6667, 0.1122], ["Ga", 0.3333, 0.1667, 0.1122], ["Ga", 0.5, 0.5, 0.1122], ["Ga", 0.6667, 0.8333, 0.1122], ["Ga", 0.5, 0.0, 0.1122], ["Ga", 0.6667, 0.3333, 0.1122], ["Ga", 0.8333, 0.6667, 0.1122], ["Ga", 0.8333, 0.1667, 0.1122], ["N", 0.1667, 0.6667, 0.126], ["N", 0.3333, 1.0, 0.126], ["N", 0.1667, 0.1667, 0.126], ["N", 0.3333, 0.5, 0.126], ["N", 0.5, 0.8333, 0.126], ["N", 0.5, 0.3333, 0.126], ["N", 0.6667, 0.6667, 0.126], ["N", 0.8333, 1.0, 0.126], ["N", 0.6667, 0.1667, 0.126], ["N", 0.8333, 0.5, 0.126], ["N", 0.0, 0.8333, 0.126], ["N", 1.0, 0.3333, 0.126], ["Ga", 0.1667, 0.6667, 0.1682], ["Ga", 0.3333, 1.0, 0.1682], ["Ga", 0.1667, 0.1667, 0.1682], ["Ga", 0.3333, 0.5, 0.1682], ["Ga", 0.5, 0.8333, 0.1682], ["Ga", 0.5, 0.3333, 0.1682], ["Ga", 0.6667, 0.6667, 0.1682], ["Ga", 0.8333, 1.0, 0.1682], ["Ga", 0.6667, 0.1667, 0.1682], ["Ga", 0.8333, 0.5, 0.1682], ["Ga", 0.0, 0.8333, 0.1682], ["Ga", 1.0, 0.3333, 0.1682], ["N", 0.0, 0.5, 0.1821], ["N", 0.1667, 0.8333, 0.1821], ["N", 0.0, 0.0, 0.1821], ["N", 0.1667, 0.3333, 0.1821], ["N", 0.3333, 0.6667, 0.1821], ["N", 0.3333, 0.1667, 0.1821], ["N", 0.5, 0.5, 0.1821], ["N", 0.6667, 0.8333, 0.1821], ["N", 0.5, 0.0, 0.1821], ["N", 0.6667, 0.3333, 0.1821], ["N", 0.8333, 0.6667, 0.1821], ["N", 0.8333, 0.1667, 0.1821], ["Ga", 0.0, 0.5, 0.2243], ["Ga", 0.1667, 0.8333, 0.2243], ["Ga", 0.0, 0.0, 0.2243], ["Ga", 0.1667, 0.3333, 0.2243], ["Ga", 0.3333, 0.6667, 0.2243], ["Ga", 0.3333, 0.1667, 0.2243], ["Ga", 0.5, 0.5, 0.2243], ["Ga", 0.6667, 0.8333, 0.2243], ["Ga", 0.5, 0.0, 0.2243], ["Ga", 0.6667, 0.3333, 0.2243], ["Ga", 0.8333, 0.6667, 0.2243], ["Ga", 0.8333, 0.1667, 0.2243], ["N", 0.1667, 0.6667, 0.2381], ["N", 0.3333, 1.0, 0.2381], ["N", 0.1667, 0.1667, 0.2381], ["N", 0.3333, 0.5, 0.2381], ["N", 0.5, 0.8333, 0.2381], ["N", 0.5, 0.3333, 0.2381], ["N", 0.6667, 0.6667, 0.2381], ["N", 0.8333, 1.0, 0.2381], ["N", 0.6667, 0.1667, 0.2381], ["N", 0.8333, 0.5, 0.2381], ["N", 0.0, 0.8333, 0.2381], ["N", 1.0, 0.3333, 0.2381], ["H", 0.3333, 1.0, 0.2602], ["H", 0.1667, 0.1667, 0.2602], ["H", 0.3333, 0.5, 0.2602], ["H", 0.5, 0.8333, 0.2602], ["H", 0.6667, 0.6667, 0.2602], ["H", 0.6667, 0.1667, 0.2602], ["H", 0.8333, 0.5, 0.2602], ["H", 0.0, 0.8333, 0.2602], ["H", 1.0, 0.3333, 0.2602], ["O", 0.2717, 0.5475, 0.7867], ["Ti", 0.9799, 0.4943, 0.9248], ["O", 0.9334, 0.8531, 0.9063], ["Ti", 0.3913, 0.0154, 0.8876], ["O", 0.2371, 0.0142, 0.8659], ["O", 0.1618, 0.9751, 0.6915], ["O", 0.7397, 0.636, 0.7855], ["O", 0.4854, 0.4698, 0.6449], ["O", 0.3122, 0.1364, 0.9622], ["O", 0.409, 0.5775, 0.8523], ["Ti", 0.32, 0.8302, 0.7369], ["O", 0.4745, 0.1435, 0.9149], ["O", 0.8377, 0.6541, 0.9576], ["O", 0.4819, 0.173, 0.6912], ["O", 0.155, 0.0655, 0.8037], ["O", 0.4546, 0.9592, 0.6454], ["Ti", 0.6976, 0.0769, 0.8658], ["O", 0.936, 0.4551, 0.7001], ["O", 0.2102, 0.3823, 0.6444], ["O", 0.5491, 0.3332, 0.7433], ["O", 0.516, 0.7303, 0.9064], ["Ti", 0.6889, 0.8186, 0.7103], ["Ti", 0.5268, 0.7462, 0.8306], ["O", 0.0304, 0.6766, 0.9153], ["Ti", 0.4815, 0.5662, 0.8922], ["O", 0.6862, 0.9138, 0.8472], ["Ti", 0.6686, 0.4923, 0.9401], ["Al", 0.7236, 0.7768, 0.7716], ["Ti", 0.3062, 0.4282, 0.8254], ["Al", 0.8149, 0.8653, 0.8364], ["O", 0.3767, 0.1706, 0.6455], ["O", 0.5203, 0.0441, 0.8601], ["Ti", 0.4286, 0.952, 0.807], ["O", 0.0138, 0.9707, 0.9612], ["Al", 0.5084, 0.1687, 0.7292], ["O", 0.6769, 0.6796, 0.7369], ["Al", 0.291, 0.3614, 0.7225], ["O", 0.2035, 0.1938, 0.7327], ["O", 0.9747, 0.9833, 0.6473], ["O", 0.7865, 0.389, 0.919], ["O", 0.6163, 0.5239, 0.9051], ["O", 0.4605, 0.457, 0.8069], ["Ti", 0.5834, 0.4857, 0.725], ["Ti", 0.2801, 0.126, 0.8319], ["O", 0.3619, 0.8791, 0.9137], ["O", 0.7377, 0.9206, 0.749], ["O", 0.302, 0.288, 0.847], ["O", 0.6384, 0.8487, 0.9601], ["Al", 0.1207, 0.521, 0.7684], ["O", 0.6687, 0.9639, 0.6925], ["O", 0.5588, 0.7284, 0.7908], ["O", 0.8529, 0.16, 0.6435], ["O", 0.8446, 0.8643, 0.6908], ["O", 0.4169, 0.1115, 0.8159], ["Ti", 0.0054, 0.7994, 0.9358], ["Al", 0.16, 0.3364, 0.9207], ["O", 0.4247, 0.3954, 0.6956], ["Ti", 0.3524, 0.5028, 0.6655], ["O", 0.6373, 0.1304, 0.7403], ["O", 0.1445, 0.6588, 0.7414], ["O", 0.1651, 0.8739, 0.6461], ["Al", 0.4212, 0.6259, 0.7653], ["Ti", 0.5211, 0.3318, 0.6678], ["O", 0.6634, 0.8798, 0.6436], ["O", 0.5233, 0.6978, 0.6897], ["O", 0.1849, 0.982, 0.9201], ["Ti", 0.8585, 0.5316, 0.667], ["O", 0.5457, 0.5072, 0.9615], ["Ti", 0.0698, 0.0003, 0.8871], ["O", 0.9429, 0.1712, 0.6969], ["Al", 0.1562, 0.116, 0.9447], ["Al", 0.1841, 0.033, 0.728], ["O", 0.8553, 0.8941, 0.7986], ["Ti", 0.9409, 0.3091, 0.8147], ["Ti", 0.8717, 0.5685, 0.7904], ["O", 0.4318, 0.7617, 0.7427], ["O", 0.1602, 0.2797, 0.9576], ["Ti", 0.8491, 0.0371, 0.6681], ["O", 0.4947, 0.9977, 0.9608], ["O", 0.01, 0.7468, 0.8029], ["O", 0.1758, 0.8378, 0.9628], ["O", 0.352, 0.6867, 0.9598], ["O", 0.3166, 0.8652, 0.7785], ["O", 0.0118, 0.5009, 0.9619], ["O", 0.8684, 0.6867, 0.6461], ["Ti", 0.3234, 0.9933, 0.6703], ["O", 0.681, 0.3759, 0.645], ["O", 0.2204, 0.4404, 0.6988], ["Ti", 0.6845, 0.2082, 0.9346], ["O", 0.6788, 0.4725, 0.6927], ["O", 0.7945, 0.1909, 0.9599], ["O", 0.7017, 0.0988, 0.9043], ["O", 0.0483, 0.9025, 0.7497], ["O", 0.8712, 0.1913, 0.7851], ["O", 0.1103, 0.1604, 0.9094], ["Ti", 0.3304, 0.985, 0.945], ["Ti", 0.4902, 0.8146, 0.939], ["O", 0.9924, 0.4804, 0.7958], ["O", 0.1075, 0.3342, 0.823], ["O", 0.9684, 0.9728, 0.8551], ["O", 0.4178, 0.4928, 0.7444], ["O", 0.0609, 0.406, 0.9089], ["O", 0.3305, 0.4401, 0.9086], ["O", 0.3622, 0.8712, 0.6953], ["O", 0.8235, 0.2266, 0.8468], ["O", 0.0577, 0.3783, 0.7444], ["O", 0.3398, 0.0248, 0.7371], ["Al", 0.6407, 0.5411, 0.8155], ["O", 0.6807, 0.6862, 0.8396], ["Ti", 0.5136, 0.8443, 0.6682], ["Ti", 0.0253, 0.353, 0.7068], ["Ti", 0.7189, 0.068, 0.7639], ["O", 0.6314, 0.3198, 0.9609], ["O", 0.7416, 0.4592, 0.8176], ["O", 0.3742, 0.6672, 0.646], ["Ti", 0.027, 0.9031, 0.7874], ["Al", 0.9797, 0.6042, 0.7228], ["O", 0.9707, 0.6964, 0.6929], ["Al", 0.9973, 0.8485, 0.67], ["O", 0.6011, 0.0039, 0.7945], ["O", 0.9698, 0.5026, 0.6443], ["O", 0.4043, 0.8031, 0.8311], ["O", 0.8659, 0.5459, 0.7515]]}, "definitions": "The barrier for holes is the channel's valence edge less the insulator's, and that for electrons is the insulator's conduction edge less the channel's. By our own rule, the glass's valence edge passes over one filled level for every 20 anions, which in oxides usually puts it 0.2 to 0.7 eV under the highest, and with nitrogen can put it further. Its conduction edge passes over up to as many empty levels that are spread over fewer than ten atoms.", "run_times": ["r²SCAN and HSE06 on the channel's crystal (4 atoms): 11 s on 16 vCPUs (Intel Xeon).", "melt, quench and vibrations of the glass with PET-MAD, 6 runs (114 atoms): 1,011 to 3,259 s each on 4 vCPUs (AMD EPYC, Intel Xeon).", "r²SCAN relaxation of the glass in the DFT code, 6 runs (114 atoms): 155 to 1,145 s each on 16 vCPUs (AMD EPYC, Intel Xeon).", "levels of the glass in the DFT code, once with HSE06 and twice with dielectric-dependent PBE0, 6 runs (114 atoms): 428 to 789 s each on 16 vCPUs (AMD EPYC, Intel Xeon).", "melt and quench of the insulator on the channel with PET-MAD, 10 runs (291 atoms): 1,076 to 4,175 s each on 16 vCPUs (AMD EPYC, Intel Xeon).", "r²SCAN relaxation of the stack in the DFT code, 10 runs (381 atoms): 341 to 623 s each on 16 vCPUs (AMD EPYC, Intel Xeon)."]}